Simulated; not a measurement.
{"formula": "Na2PbI4", "space_group": "Cmmm", "property": "relaxed structure and formation energy", "method": {"name": "r²SCAN+rVV10", "program": "dft"}, "notes": ["A learned potential took the relaxation's first steps, and DFT finished it. No distortion of lower symmetry was looked for, except any that an order of spins or orbitals brings, so the crystal may be unstable against one.", "The values with spin–orbit coupling rest on a further run, with no atom moved. All the others leave it out. In our tests on four compounds of Pb, formation energies lay 0.12 eV per atom below measured enthalpies on average without the coupling, and 0.03 below with it.", "The hull is built from a list of measured and predicted phases of these elements, in the same method. Most of those were relaxed by a learned potential and then loosely by DFT, which in a few left the potential's cell as it was.", "Without spin–orbit coupling, which lowers free atoms of Tl, Pb, Bi and Po, the cohesive energy is too high.", "A label such as I1 counts that element's sites, in the structure's order.", "The formation energy is relative to bcc Na, fcc Pb and solid I₂.", "Our list of phases has no other structure of this formula, so none was compared.", "Without spin–orbit coupling, the gap in r²SCAN+rVV10 of a halide of Tl or Pb is typically about 10% too narrow.", "With spin–orbit coupling a gap in r²SCAN+rVV10 is usually too narrow, so it needn't be nearer the real one than the gap without."], "structure": {"cell": {"a": 8.981, "b": 12.824, "c": 4.543}, "sites": [["Na", "4e", 0.25, 0.25, 0], ["Pb", "2c", 0.5, 0, 0.5], ["I", "4g", 0.2434, 0, 0], ["I", "4j", 0, 0.2481, 0.5]], "relaxed_in": "r²SCAN+rVV10", "before_relaxation": {"source": "a calculated one from the Alexandria database", "space_group": "Cmmm", "cell": {"a": 9.255, "b": 13.172, "c": 4.635}, "sites": [["Na", "4e", 0.25, 0.25, 0], ["Pb", "2c", 0.5, 0, 0.5], ["I", "4g", 0.2514, 0, 0], ["I", "4j", 0, 0.2525, 0.5]]}}, "values": {"formation_energy_eV_per_atom": -1.153, "energy_above_hull_meV_per_atom": 2, "cohesive_energy_eV_per_atom": 2.75, "band_gap_eV": 3.19, "gap_is_direct": false, "least_direct_gap_eV": 3.36, "density_g_per_cm3": 4.83, "volume_Å3_per_atom": 37.37, "magnetic_order": "none", "formation_energy_with_spin_orbit_eV_per_atom": -1.106, "band_gap_with_spin_orbit_eV": 2.55, "least_direct_gap_with_spin_orbit_eV": 2.68, "dimensions_of_bonding": 3, "is_polar": false, "nearest_neighbours_Å": {"Na–I": 3.19, "Pb–I": 3.23}, "neighbours": {"Na": "6 I (4 at 3.19 and 2 at 3.21 Å) [NaI₆ octahedron]", "Pb": "6 I (2 at 3.23 and 4 at 3.24 Å) [PbI₆ octahedron]", "I1": "2 Na at 3.21 Å and 2 Pb at 3.24 Å", "I2": "4 Na at 3.19 Å and 1 Pb at 3.23 Å"}, "lowest_mixture_of_other_formulas": [{"formula": "NaI", "space_group": "Fm-3m", "share_of_atoms": 0.571, "formation_energy_eV_per_atom": -1.472, "structure_is_from": "the Materials Project"}, {"formula": "PbI2", "space_group": "P6_3mc", "share_of_atoms": 0.429, "formation_energy_eV_per_atom": -0.732, "structure_is_from": "the Materials Project"}], "energy_above_that_mixture_meV_per_atom": 2}, "notes_on_the_results": {"notes": ["Through its 6 I, Na shares edges with 4 Na and 4 Pb, and corners with 6 Na (Na–I–Na 178 to 179°). Through its 6 I, Pb shares edges with 8 Na and 2 Pb.", "The relaxed crystal is itself among the listed phases, one from Alexandria.", "No moments survive from a start with parallel spins.", "The band gap is indirect, from the zone-boundary point k = (0, 0, 0.5) to the zone-boundary point k = (0.5, 0.5, 0). The least direct gap lies at the zone-boundary point k = (0.5, 0.5, 0). Here k is in the reciprocal axes of the conventional cell."], "on_the_method": {"known_error": "On compounds with a large volume per atom in our tests, it missed measured formation enthalpies by 0.06 eV per atom and volumes by 1.7% on average. Its competing phases and elements may have used any of our builds. Put on one zero, their energies agreed within 0.13 meV per atom in nine of ten, but about one magnetic run in fifty ended in another state."}}, "run_times": {"relaxation_and_ground_state": ["The learned potential PET-MAD, first guess at the structure, which DFT may not use (7 atoms): 10 s on 4 vCPUs (Intel Xeon).", "r²SCAN+rVV10 single point, 2 runs (7 atoms, 32 k-points): 8 s and 12 s (spin-polarised) on 4 vCPUs (Intel Xeon).", "r²SCAN+rVV10 relaxation (7 atoms, 32 k-points, 6 steps): 17 s on 4 vCPUs (Intel Xeon).", "r²SCAN+rVV10 relaxation (7 atoms, 144 k-points, 3 steps): 6 s on 16 vCPUs (AMD EPYC).", "r²SCAN+rVV10 single point with band energies, 2 runs (7 atoms, 32 k-points): 15 s (bands at 25 k-points) and 27 s (bands at 64 k-points) on 4 vCPUs (Intel Xeon).", "r²SCAN+rVV10+SOC single point with band energies, 2 runs (7 atoms, 32 k-points): 5 s (bands at 12 k-points) and 6 s (with a search for the band edges over many further k-points) on 16 vCPUs (AMD EPYC).", "Together these used 10 vCPU-minutes."]}}